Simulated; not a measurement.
{"formula": "K2Mg[B6O7(OH)6]2·4H2O", "space_group": "P-1", "property": "Bader charges", "method": {"name": "r²SCAN, with Bader's analysis of the density", "program": "our DFT code", "known_error": "In our tests on over 100 crystals, our DFT code's and VASP's mean charges of an element differed by 0.01 e in the median, and by about 0.3 e at most, in perchlorates, where our DFT code's match a calculation with all the electrons."}, "notes": ["Sites are numbered by element in the order of the structure's list, and are given only where an element's atoms differ by 0.05 e or more.", "A Bader charge is not an oxidation state: in a salt it's usually smaller, and in an alloy it also counts how the atoms share the space.", "Our own script averages the atoms' charges, and gives any maximum of the density on a bond between two like atoms of a non-metal or metalloid to those atoms.", "The remaining notes are on the crystal's structure and ground state.", "The gap in r²SCAN is typically 20 to 30% too narrow, by our tests."], "structure": {"cell": {"a": 7.487, "b": 7.769, "c": 10.8, "alpha": 108.05, "beta": 95.43, "gamma": 91.24}, "sites": [["K", "2i", 0.2635, 0.6334, 0.6017], ["Mg", "1a", 0, 0, 0], ["H", "2i", 0.0227, 0.3541, 0.0368], ["H", "2i", 0.1206, 0.0497, 0.6004], ["H", "2i", 0.1195, 0.3045, 0.2678], ["H", "2i", 0.1312, 0.9713, 0.7849], ["H", "2i", 0.1911, 0.2848, 0.7652], ["H", "2i", 0.2773, 0.4664, 0.862], ["H", "2i", 0.2796, 0.1889, 0.1058], ["H", "2i", 0.3051, 0.9679, 0.8745], ["H", "2i", 0.3893, 0.4291, 0.0594], ["H", "2i", 0.4004, 0.306, 0.6326], ["B", "2i", 0.1151, 0.5676, 0.296], ["B", "2i", 0.1331, 0.8963, 0.3557], ["B", "2i", 0.1685, 0.6993, 0.1183], ["B", "2i", 0.3342, 0.0153, 0.2065], ["B", "2i", 0.3625, 0.155, 0.4452], ["B", "2i", 0.4595, 0.7596, 0.0434], ["O", "2i", 0.0256, 0.7499, 0.0375], ["O", "2i", 0.0517, 0.0598, 0.6748], ["O", "2i", 0.0987, 0.4168, 0.336], ["O", "2i", 0.115, 0.5519, 0.1657], ["O", "2i", 0.133, 0.7309, 0.3908], ["O", "2i", 0.1801, 0.9202, 0.8543], ["O", "2i", 0.2063, 0.1142, 0.1436], ["O", "2i", 0.2265, 0.8656, 0.2319], ["O", "2i", 0.2309, 0.0415, 0.4611], ["O", "2i", 0.2741, 0.3869, 0.7725], ["O", "2i", 0.3242, 0.6389, 0.0442], ["O", "2i", 0.407, 0.299, 0.0365], ["O", "2i", 0.4237, 0.1345, 0.3268], ["O", "2i", 0.4415, 0.2967, 0.548], ["O", "2i", 0.4668, 0.936, 0.1176]], "relaxed_in": "r²SCAN", "starting_structure": "a calculated one from the Materials Project"}, "values": {"mean_charges_e": {"K": 0.9, "Mg": 1.78, "H": 0.63, "B": 2.43, "O": -1.51}, "charges_of_unlike_sites_e": {"O1": -1.47, "O2": -1.43, "O3": -1.46, "O4": -1.63, "O5": -1.63, "O6": -1.32, "O7": -1.47, "O8": -1.63, "O9": -1.63, "O10": -1.25, "O11": -1.62, "O12": -1.46, "O13": -1.64, "O14": -1.46, "O15": -1.62}, "mean_basin_volumes_Å3": {"K": 21.0, "Mg": 4.7, "H": 1.7, "B": 1.4, "O": 16.2}}, "ground_state": {"method": "r²SCAN", "program": "our DFT code", "energy_above_hull_meV_per_atom": 0, "magnetic_order": "none"}, "run_times": {"this_property": ["Our DFT code, r²SCAN single point with Bader charges (65 atoms, 72 k-points): 40 s on 16 vCPUs (AMD EPYC)."]}}